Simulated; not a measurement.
{"material": "amorphous Si₆₈Ca₂₆Mg₆ oxide", "family": "silicate glasses and oxynitrides", "design": {"base": "Si", "second": "Mg", "second_percent": 6, "third": "Ca", "third_percent": 26, "fourth": null, "fourth_percent": 0, "nitrogen": 0}, "nominal_atomic_percent": {"Ca": 9.7, "Mg": 2.24, "O": 62.69, "Si": 25.37}, "method": "The learned potential PET-MAD-S 1.6 cooled 6 melts of about 100 atoms (starting temperature 3500 to 4200 K) at 77 to 93 K/ps, with its pressure corrected to DFT's, to 45% of their starting temperature, and then to 300 K in a few ps. r²SCAN+rVV10 then relaxed each glass's atoms and volume at 0 K. Springs kept the hot anions from pairing. So fast a quench leaves more disorder than a real glass has, and the composition may really crystallise or unmix. VASP then calculated the cells in r²SCAN+rVV10 at one k-point, without spin. A learned potential proposes how the ions follow a strain or a field, and directions in which it slides are pinned. That can leave one cell's modulus a fifth too high. The moduli are Voigt's averages, an upper bound. Neighbours are counted within 1.32 times the cation's usual distance to its three nearest anions, and their means are over the cations. The mean bond length averages each kind of bond's median. The formation energy is from the elements' crystals and molecules, with no correction. The electrons' responses are plain r²SCAN's. The spectrum is of independent electrons on a finer mesh, with the empty bands raised by HSE06's shift. Tauc's line is fitted where α is 30,000 to 200,000 per cm, and no gap is given where it ends well below the cells' lowest transitions. The index is at 633 nm, from ε∞ in a finite field, with that spectrum's dispersion.", "check_against_measurements": {"summary": "Against measurements on dense films and bulk glasses of oxides and oxynitrides, this method's mean error, and its root-mean-square error in a change, were: density 1% low and 5% (45 cases); Young's modulus 18% low and 21% (29 cases); index 1% high and 3% (34 cases); dielectric constant κ 3% low and 37% (76 cases); Tauc gap 13% low and 23% (31 cases, and 1 with no value). Over amorphous materials of all sorts, they were 1% high and 2% for 50 bond lengths, and 1% high and 13% for 53 coordination numbers. No formation energy or thermal conductivity was compared.", "properties": {"density": {"bar": "met", "least_change_taken_as_resolved": "12%"}, "Young's modulus": {"bar": "missed, with an error in a change of 21% (23% among films), against a bar of 11% and 64% for predicting no change", "least_change_taken_as_resolved": "26%"}, "refractive index": {"bar": "missed, with an error in a change of 4.1% among films, against a bar of 3.5% and 19% for predicting no change", "least_change_taken_as_resolved": "7%"}, "dielectric constant κ": {"bar": "missed, with an error in a change of 37% (45% among films), against a bar of 15% and 90% for predicting no change", "least_change_taken_as_resolved": "57%"}, "Tauc gap": {"bar": "missed, with an error in a change of 23%, against a bar of 9% and 39% for predicting no change", "least_change_taken_as_resolved": "26%"}, "mean bond length": {"bar": "missed, with an error in a change of 2.7% among films, against a bar of 2% and 22% for predicting no change", "least_change_taken_as_resolved": "4%"}, "mean coordination number": {"bar": "missed, with an error in a change of 13% (15% among films), against a bar of 10% and 69% for predicting no change", "least_change_taken_as_resolved": "17%"}}}, "density_g_per_cm3": {"mean": 2.564, "standard_error": 0.041, "cells": 6}, "youngs_modulus_gpa": {"mean": 66.423, "standard_error": 3.309, "cells": 5}, "refractive_index": {"mean": 1.564, "standard_error": 0.013, "cells": 4}, "static_dielectric_constant": {"mean": 6.585, "standard_error": 0.378, "cells": 4}, "tauc_gap_ev": {"mean": 6.51, "standard_error": 0.158, "cells": 4}, "mean_coordination": {"mean": 4.551, "standard_error": 0.04, "cells": 6}, "mean_bond_length_angstrom": {"mean": 1.907, "standard_error": 0.008, "cells": 6}, "formation_energy_ev_per_atom": {"mean": -3.083, "standard_error": 0.004, "cells": 6}, "neighbours": {"Ca": {"O": {"number": 5.898, "median_distance_angstrom": 2.388}}, "Mg": {"O": {"number": 4.615, "median_distance_angstrom": 1.989}}, "O": {"Ca": {"number": 0.921, "median_distance_angstrom": 2.388}, "Mg": {"number": 0.159, "median_distance_angstrom": 1.989}, "Si": {"number": 1.63, "median_distance_angstrom": 1.627}}, "Si": {"O": {"number": 4.026, "median_distance_angstrom": 1.627}}}, "spectrum": {"note": "Near and below the gap it includes the defect states that so fast a quench leaves.", "photon_energy_ev": [5.5, 6.0, 6.5, 7.0, 7.5, 8.0, 8.5, 9.0, 9.5], "epsilon_2": [0.001, 0.007, 0.039, 0.107, 0.209, 0.374, 0.674, 1.111, 1.546]}, "notes_on_the_results": {"remarks": ["Cell 3 gave no elastic constants. They came out unstable, which this method's noise can cause.", "HSE06's highest filled and lowest empty levels at Γ, which may be a defect's, lie 5.75, 5.56, 5.63, 5.29 eV apart in the cells. It puts the six levels on each side of the gap 1.15 eV further apart, on average, than r²SCAN does.", "Tauc's line is fitted to the cells' mean r²SCAN spectrum of independent electrons, raised by that much, where α is 30,000 to 200,000 cm⁻¹. α first reaches 10,000 cm⁻¹ at 6.65 eV and 100,000 cm⁻¹ at 8.20 eV.", "The cells' own indices are 1.554, 1.538, 1.562, 1.601, and those cells' mean density is 2.564 g/cm³."]}, "run_times": ["melt and quench on the learned potential PET-MAD-S 1.6 (with VASP's single points, to correct its pressure), 6 runs (99 to 102 atoms): 6,705 to 8,545 s each on 4 vCPUs (AMD EPYC).", "r²SCAN+rVV10 relaxation in VASP, 6 runs (99 to 102 atoms): 300 to 1,084 s each on 16 vCPUs (AMD EPYC, Intel Xeon).", "r²SCAN response to a field in VASP, 4 runs (99 to 102 atoms): 829 to 2,389 s each on 16 vCPUs (AMD EPYC).", "r²SCAN response to a field in VASP (again, by damped steps, as the Born charges had missed their sum rule), 3 runs (99 to 102 atoms): 1,823 to 2,683 s each on 16 vCPUs (AMD EPYC).", "r²SCAN+rVV10 force constants in VASP, 4 runs (99 to 102 atoms): 527 to 805 s each on 16 vCPUs (AMD EPYC, Intel Xeon).", "r²SCAN+rVV10 elastic constants in VASP, 5 runs (99 to 102 atoms): 878 to 1,058 s each on 16 vCPUs (AMD EPYC, Intel Xeon).", "HSE06 levels in VASP, 4 runs (99 to 102 atoms): 174 to 400 s each on 16 vCPUs (AMD EPYC, Intel Xeon).", "r²SCAN optical spectrum in VASP, 4 runs (99 to 102 atoms): 427 to 696 s each on 16 vCPUs (AMD EPYC, Intel Xeon).", "r²SCAN+rVV10 elastic constants in VASP, with no result: 1,236 s on 16 vCPUs (AMD EPYC)."]}